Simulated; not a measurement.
{"formula": "La2TaVN5", "space_group": "P2_1", "property": "Bader charges", "method": {"name": "r²SCAN, with Bader's analysis of the density", "program": "our DFT code", "known_error": "In our tests on over 100 crystals, our DFT code's and VASP's mean charges of an element differed by 0.01 e in the median, and by about 0.3 e at most, in perchlorates, where our DFT code's match a calculation with all the electrons."}, "notes": ["Sites are numbered by element in the order of the structure's list, and are given only where an element's atoms differ by 0.05 e or more.", "A Bader charge is not an oxidation state: in a salt it's usually smaller, and in an alloy it also counts how the atoms share the space.", "Our own script averages the atoms' charges, and gives any maximum of the density on a bond between two like atoms of a non-metal or metalloid to those atoms.", "Electrons between the atoms, as in an electride, count as an atom's unless the density has a maximum there.", "The values leave out spin–orbit coupling.", "The remaining notes are on the crystal's structure and ground state.", "r²SCAN can give a metal moments that are too large, or that the real one lacks, and can choose the wrong order."], "caution": "The crystal's structure or ground state is in some doubt; see the notes after the results.", "values": {"mean_charges_e": {"La": 1.9, "Ta": 2.38, "V": 1.84, "N": -1.6}, "charges_of_unlike_sites_e": {"Ta1": 2.38, "Ta2": 2.33, "Ta3": 2.42, "Ta4": 2.37, "V1": 1.9, "V2": 1.89, "V3": 1.79, "V4": 1.79, "N1": -1.54, "N2": -1.65, "N3": -1.61, "N4": -1.67, "N5": -1.49, "N6": -1.49, "N7": -1.66, "N8": -1.67, "N9": -1.67, "N10": -1.56, "N11": -1.57, "N12": -1.65, "N13": -1.6, "N14": -1.48, "N15": -1.68, "N16": -1.48, "N17": -1.66, "N18": -1.66, "N19": -1.66, "N20": -1.59}, "mean_basin_volumes_Å3": {"La": 18.1, "Ta": 10.8, "V": 8.0, "N": 13.9}}, "structure": {"cell": {"a": 8.673, "b": 10.482, "c": 10.981, "beta": 94.35}, "sites": [["La", "2a", 0.0738, 0, 0.3499], ["La", "2a", 0.1065, 0.6298, 0.3343], ["La", "2a", 0.1449, 0.1292, 0.9125], ["La", "2a", 0.1677, 0.4869, 0.9003], ["La", "2a", 0.324, 0.9988, 0.6049], ["La", "2a", 0.3556, 0.6208, 0.5856], ["La", "2a", 0.3916, 0.127, 0.1623], ["La", "2a", 0.4212, 0.494, 0.1431], ["Ta", "2a", 0.001, 0.2932, 0.4198], ["Ta", "2a", 0.2448, 0.2914, 0.6553], ["Ta", "2a", 0.2679, 0.7748, 0.8396], ["Ta", "2a", 0.4824, 0.2889, 0.8921], ["V", "2a", 0.0534, 0.3668, 0.1681], ["V", "2a", 0.1933, 0.8672, 0.0821], ["V", "2a", 0.3246, 0.3616, 0.4053], ["V", "2a", 0.424, 0.8626, 0.346], ["N", "2a", 0.0553, 0.7883, 0.9658], ["N", "2a", 0.0754, 0.3036, 0.757], ["N", "2a", 0.1003, 0.9225, 0.7392], ["N", "2a", 0.1099, 0.1582, 0.5276], ["N", "2a", 0.1219, 0.0141, 0.1251], ["N", "2a", 0.1272, 0.5129, 0.1254], ["N", "2a", 0.1471, 0.6565, 0.7254], ["N", "2a", 0.1507, 0.4227, 0.5097], ["N", "2a", 0.181, 0.8061, 0.4873], ["N", "2a", 0.1828, 0.2817, 0.2817], ["N", "2a", 0.301, 0.7835, 0.2099], ["N", "2a", 0.3233, 0.303, 0.0045], ["N", "2a", 0.3485, 0.9221, 0.991], ["N", "2a", 0.3682, 0.017, 0.3767], ["N", "2a", 0.3691, 0.1555, 0.7831], ["N", "2a", 0.3777, 0.5151, 0.3701], ["N", "2a", 0.3783, 0.6554, 0.9597], ["N", "2a", 0.4036, 0.42, 0.7579], ["N", "2a", 0.4389, 0.802, 0.7386], ["N", "2a", 0.4448, 0.2796, 0.5335]], "relaxed_in": "r²SCAN", "starting_structure": "a calculated one from the Alexandria database"}, "ground_state": {"method": "r²SCAN", "program": "our DFT code", "energy_above_hull_meV_per_atom": 49, "magnetic_order": "ferrimagnetic", "kind_of_order_is_decided_in_this_method": false}, "notes_on_the_results": {"notes": ["The remaining notes are on the crystal's structure and ground state.", "The crystal's relaxation began in space group Cmc2_1 with 18 atoms in the primitive cell, and didn't keep that symmetry.", "Its opposed V moments are equal, as in an antiferromagnet, and it counts as ferrimagnetic only because no symmetry relates their sites.", "Against the structure on which the magnetic orders were first compared, the lowest one's relaxation shifts atoms by up to 0.18 Å.", "The ground state's bands, in r²SCAN, touch or overlap only slightly, and that functional can close a real gap."]}, "run_times": {"this_property": ["Our DFT code, r²SCAN single point with Bader charges (72 atoms, 160 k-points, spin-polarised): 84 min on 16 vCPUs (AMD EPYC)."]}}